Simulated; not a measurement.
{"material": "amorphous SiO₂/largely crystalline HfO₂ with an oxide layer of 50% Sm and 50% V", "family": "dipole layers between amorphous silica and largely crystalline hafnia", "design": {"dopant": "Sm", "codopant": "V", "share": 50}, "added_cations_1e14_per_cm2": {"Sm": 3.63, "V": 3.63}, "method": "Learned potentials made this structure. NEP89 quenched the two films, and PET-MAD relaxed them, and then, with every mass set to 25 u, melted the middle of the stack at 5000 K, held it at 3200 K for 4.5 ps, cooled it to 1400 K in 9 ps and then to 100 K, and relaxed it. r²SCAN in our DFT code at 500 eV (PAW, Γ point, dipole correction) then relaxed it for up to 12 steps, towards 0.12 eV/Å. Atoms tagged 0 stayed where the potentials put them, and those tagged 2 moved as one body. The undoped stacks' and crystalline oxides' values were calculated beforehand in our DFT code, with the same PAW files. A threshold shift is the vacuum step of a blank, which is the same stack with a layer of HfO₂, less this stack's. The learned potential is poor for open 4f shells, so it melted Y in place of Sm, and only the DFT relaxation tells the two apart. There Sm is trivalent, with its 4f electrons held in the core, so their levels are left out of the gap.", "check_against_measurements": "This method missed its check: for six elements, differences between mean shifts were 0.32 V off, where 0.25 was allowed and predicting no change gives 0.44. That supports a large change's direction, and not its size. The other quantities are unchecked. No measured shift was compared for Sm. No measured shift was compared for V.", "limits": "There is no silicon channel, gate metal or fixed charge, and the layer was put at the interface by hand. The potentials have no explicit long-range electrostatics. PET-MAD's energies favour large dipoles more than r²SCAN's do, so it probably exaggerates differences between layers. The slab's free faces can set its gap. The melt's height is fixed by an assumed volume for each oxide, which the added thickness mostly repeats.", "note": "This is one small glass. Its step scatters from glass to glass by 0.6 to 1.2 V, depending on the layer, so only the mean of many is a prediction. A state's shares are as our DFT code divides it among the atoms, and another division would give other shares.", "caution": "Some of these results are doubtful; see the notes after them.", "zero_of_the_shifts": "The blank only adds HfO₂ to HfO₂, which should shift nothing, yet its vacuum step lies 0.26 ± 0.05 V from that of the stack with no layer, for an unknown cause. So the zero of these shifts is unsure by about that much, and those from the blank were mostly more negative than the measured ones. This layer's mean shift is negative from the blank and positive from the stack with no layer, so the calculation doesn't show which way it moves a threshold.", "threshold_shift_of_all_cells_V": {"mean": -0.241, "standard_error": 0.066, "cells": 127, "mean_from_the_stack_with_no_layer": 0.026}, "r2SCAN": {"vacuum_step_hafnia_less_silica_eV": -0.952, "slab_gap_eV": 2.036, "highest_filled_state_shares": {"O": 0.94, "Si": 0.0, "Hf": 0.02, "V": 0.01, "Sm": 0.02}, "lowest_empty_state_shares": {"O": 0.25, "Si": 0.01, "Hf": 0.01, "V": 0.73, "Sm": 0.01}, "threshold_shift_V": -0.567, "largest_force_left_eV_per_angstrom": 0.102, "dopants": {"Sm": {"effective_coordination_number": 6.0, "oxygen_bond_angstrom": 2.377, "share_of_its_oxygens_on_Si": 0.1, "share_of_its_oxygens_on_Hf": 0.55}, "V": {"effective_coordination_number": 3.84, "oxygen_bond_angstrom": 1.719, "share_of_its_oxygens_on_Si": 0.13, "share_of_its_oxygens_on_Hf": 0.27}}, "Si_O_Si_bridges": 46, "oxygens_on_one_Si": 4, "O_O_bonds": 0}, "structure_from_the_learned_potentials": {"cell_angstrom": [10.5, 10.5, 30.0], "elements": "O Si O Si O O O Si O O Si Si O O Si Si O Si O Si O O O O O O Si O O Si Si O Si O O O O O O O O O Si O Si Si Si Si O O O O O O O O Si Si O O O O Si Si O O Si O O O O Si O O Hf O Hf O O O O O O O Hf Hf O Hf O O O O O O O O O O O Hf O Hf O O O Hf Hf O Hf O Hf O O O O Hf O O O O O Hf Hf Hf O Hf O Hf O O O O O Hf Hf O Hf Hf Hf O Hf O Hf O O O O O O O V V Sm O Sm O O O V Sm O O O Sm O O V O", "tags": "100110101110011100010110001110011100100000011001011110001000101100111110121121111111111222122111222222212111222122212121222111112221211222211122111111111111111111111111", "positions_angstrom": [[5.703, 1.444, 12.513], [8.084, 5.656, 6.873], [2.458, 1.23, 8.069], [0.674, 1.467, 12.156], [3.949, 5.776, 10.095], [4.621, 7.228, 5.778], [2.513, 3.376, 10.07], [8.967, 0.831, 7.457], [3.876, 7.41, 12.684], [5.175, 8.238, 10.619], [3.43, 4.455, 10.901], [7.81, 8.662, 7.074], [7.625, 8.585, 8.707], [8.423, 6.758, 10.879], [2.424, 6.754, 12.449], [6.398, 8.999, 9.781], [8.011, 5.58, 8.501], [2.859, 3.557, 6.04], [8.404, 7.239, 6.546], [7.874, 7.794, 11.951], [5.014, 1.647, 7.516], [8.971, 8.38, 13.001], [9.873, 2.444, 12.011], [6.356, 9.006, 6.442], [0.539, 3.223, 8.237], [4.599, 8.04, 8.241], [5.949, 2.676, 11.511], [9.353, 4.435, 10.502], [6.545, 7.184, 12.648], [5.016, 5.669, 6.192], [3.93, 6.607, 8.667], [7.319, 9.12, 11.121], [1.237, 7.388, 9.522], [2.641, 5.093, 12.246], [9.648, 1.973, 6.508], [4.716, 5.544, 7.77], [1.088, 0.865, 10.672], [10.43, 6.488, 9.225], [6.643, 5.344, 6.108], [5.637, 10.237, 9.031], [2.336, 6.854, 8.425], [2.965, 3.714, 7.651], [6.07, 1.26, 8.662], [7.349, 3.39, 11.846], [5.25, 8.12, 12.279], [10.417, 3.417, 6.719], [4.815, 8.59, 6.712], [9.273, 9.96, 12.631], [9.85, 0.458, 8.752], [9.632, 9.808, 11.046], [7.951, 0.258, 13.124], [1.949, 2.14, 12.765], [1.706, 7.222, 11.069], [3.967, 4.629, 5.445], [7.546, 1.38, 8.015], [0.984, 8.976, 9.317], [6.353, 0.319, 13.497], [3.644, 0.997, 6.927], [3.87, 9.921, 6.497], [9.304, 4.615, 6.488], [4.668, 3.675, 11.58], [1.226, 3.705, 5.736], [9.049, 5.818, 9.741], [8.925, 3.738, 11.902], [8.76, 9.914, 6.669], [3.258, 1.998, 5.68], [0.175, 10.251, 9.916], [5.46, 9.491, 13.133], [5.992, 2.184, 9.963], [9.139, 4.725, 13.195], [0.089, 0.268, 13.158], [2.073, 2.758, 8.604], [4.898, 5.036, 20.614], [3.232, 8.918, 22.733], [6.504, 1.154, 17.008], [8.444, 7.529, 20.898], [1.479, 7.804, 23.019], [10.097, 7.59, 18.928], [1.449, 2.217, 20.926], [2.746, 9.062, 15.28], [1.348, 3.059, 17.214], [10.331, 6.477, 15.449], [3.269, 2.292, 19.044], [3.299, 7.918, 18.899], [3.229, 0.975, 20.508], [3.217, 6.25, 20.355], [4.898, 10.297, 20.309], [10.23, 10.391, 24.122], [8.479, 3.988, 24.548], [4.978, 3.988, 24.555], [0.091, 9.271, 15.491], [8.481, 1.182, 24.497], [1.482, 9.242, 24.545], [5.015, 7.571, 20.798], [8.533, 5.044, 20.316], [10.25, 2.263, 18.981], [10.229, 8.918, 22.732], [8.478, 9.24, 24.548], [4.979, 6.431, 24.498], [3.231, 5.138, 24.124], [10.227, 1.141, 22.537], [3.232, 10.387, 24.124], [1.476, 6.432, 24.49], [8.474, 2.178, 20.904], [1.476, 1.184, 24.494], [10.166, 0.911, 20.446], [10.264, 6.092, 20.364], [10.064, 10.106, 18.691], [6.73, 10.389, 24.124], [3.232, 3.668, 22.733], [8.478, 2.553, 23.022], [1.625, 10.255, 20.25], [6.726, 3.669, 22.734], [3.231, 1.141, 22.542], [4.98, 9.239, 24.551], [1.512, 3.486, 19.248], [6.724, 6.392, 22.542], [1.471, 7.564, 20.727], [6.727, 8.92, 22.732], [1.53, 5.007, 20.722], [10.229, 6.39, 22.537], [8.478, 7.804, 23.021], [6.728, 5.137, 24.126], [1.318, 8.715, 18.897], [3.119, 4.903, 18.699], [8.474, 8.807, 19.296], [6.536, 4.852, 18.728], [5.134, 8.801, 19.028], [1.482, 3.99, 24.547], [3.231, 6.392, 22.54], [4.983, 1.182, 24.5], [1.923, 10.324, 17.512], [8.481, 6.429, 24.492], [4.977, 3.584, 19.145], [6.739, 6.097, 20.344], [10.231, 3.666, 22.732], [4.98, 7.801, 23.023], [1.481, 2.552, 23.02], [10.23, 5.138, 24.121], [6.79, 7.618, 18.886], [6.813, 0.99, 20.449], [0.101, 4.95, 18.622], [4.979, 2.551, 23.024], [6.728, 1.143, 22.54], [4.692, 10.117, 17.295], [1.565, 7.18, 13.746], [8.466, 10.186, 20.735], [9.084, 4.234, 16.117], [0.888, 4.192, 14.772], [8.396, 1.664, 16.947], [1.124, 8.044, 15.346], [9.854, 4.943, 14.821], [0.081, 1.243, 17.023], [6.631, 2.242, 18.919], [1.598, 5.215, 16.773], [5.372, 2.944, 17.001], [3.064, 1.283, 15.52], [5.041, 2.304, 20.906], [5.192, 4.299, 15.759], [2.944, 3.259, 14.165], [1.514, 7.563, 16.982], [6.93, 10.171, 18.613], [3.489, 4.854, 15.765], [8.486, 3.77, 18.38], [6.255, 0.632, 15.083], [6.316, 5.434, 15.792], [3.194, 10.344, 16.327], [5.142, 3.48, 14.294]]}, "structure_after_r2SCAN": {"cell_angstrom": [10.5, 10.5, 30.0], "elements": "O Si O Si O O O Si O O Si Si O O Si Si O Si O Si O O O O O O Si O O Si Si O Si O O O O O O O O O Si O Si Si Si Si O O O O O O O O Si Si O O O O Si Si O O Si O O O O Si O O Hf O Hf O O O O O O O Hf Hf O Hf O O O O O O O O O O O Hf O Hf O O O Hf Hf O Hf O Hf O O O O Hf O O O O O Hf Hf Hf O Hf O Hf O O O O O Hf Hf O Hf Hf Hf O Hf O Hf O O O O O O O V V Sm O Sm O O O V Sm O O O Sm O O V O", "tags": "100110101110011100010110001110011100100000011001011110001000101100111110121121111111111222122111222222212111222122212121222111112221211222211122111111111111111111111111", "positions_angstrom": [[5.648, 1.408, 12.459], [8.084, 5.656, 6.873], [2.458, 1.23, 8.069], [0.699, 1.41, 12.148], [3.976, 5.745, 10.077], [4.621, 7.228, 5.778], [2.534, 3.342, 10.068], [8.967, 0.831, 7.457], [3.876, 7.352, 12.652], [5.178, 8.192, 10.584], [3.446, 4.432, 10.875], [7.81, 8.662, 7.074], [7.625, 8.585, 8.707], [8.431, 6.71, 10.889], [2.43, 6.7, 12.394], [6.391, 8.983, 9.765], [8.011, 5.58, 8.501], [2.859, 3.557, 6.04], [8.404, 7.239, 6.546], [7.866, 7.756, 11.938], [5.014, 1.647, 7.516], [8.946, 8.37, 12.989], [9.915, 2.396, 11.966], [6.356, 9.006, 6.442], [0.539, 3.223, 8.237], [4.599, 8.04, 8.241], [5.97, 2.662, 11.499], [9.364, 4.385, 10.441], [6.533, 7.142, 12.624], [5.016, 5.669, 6.192], [3.93, 6.607, 8.667], [7.314, 9.079, 11.104], [1.233, 7.391, 9.506], [2.643, 5.058, 12.185], [9.648, 1.973, 6.508], [4.716, 5.544, 7.77], [1.109, 0.825, 10.662], [10.43, 6.488, 9.225], [6.643, 5.344, 6.108], [5.637, 10.237, 9.031], [2.336, 6.854, 8.425], [2.965, 3.714, 7.651], [6.07, 1.26, 8.662], [7.396, 3.325, 11.814], [5.24, 8.07, 12.242], [10.417, 3.417, 6.719], [4.815, 8.59, 6.712], [9.257, 9.937, 12.591], [9.85, 0.458, 8.752], [9.629, 9.773, 11.018], [7.933, 0.261, 13.022], [1.987, 2.017, 12.777], [1.726, 7.216, 11.035], [3.967, 4.629, 5.445], [7.546, 1.38, 8.015], [0.984, 8.976, 9.317], [6.343, 0.275, 13.411], [3.644, 0.997, 6.927], [3.87, 9.921, 6.497], [9.304, 4.615, 6.488], [4.664, 3.648, 11.622], [1.226, 3.705, 5.736], [9.059, 5.796, 9.734], [8.973, 3.69, 11.852], [8.76, 9.914, 6.669], [3.258, 1.998, 5.68], [0.176, 10.242, 9.904], [5.441, 9.456, 13.059], [5.972, 2.209, 9.942], [9.253, 4.685, 13.113], [0.072, 0.226, 13.141], [2.073, 2.758, 8.604], [5.082, 4.811, 20.503], [3.426, 8.683, 22.561], [6.64, 0.946, 16.91], [8.625, 7.316, 20.732], [1.673, 7.569, 22.846], [10.297, 7.367, 18.792], [1.643, 2.002, 20.747], [2.805, 8.901, 15.102], [1.61, 2.888, 16.998], [10.421, 6.336, 15.424], [3.468, 2.056, 18.86], [3.479, 7.665, 18.728], [3.422, 0.759, 20.34], [3.415, 6.018, 20.209], [5.067, 10.069, 20.105], [10.424, 10.156, 23.949], [8.673, 3.754, 24.375], [5.172, 3.753, 24.382], [0.148, 9.208, 15.421], [8.675, 0.948, 24.324], [1.676, 9.008, 24.373], [5.21, 7.351, 20.628], [8.726, 4.845, 20.169], [10.491, 2.028, 18.772], [10.423, 8.684, 22.56], [8.672, 9.006, 24.375], [5.173, 6.196, 24.325], [3.425, 4.903, 23.951], [10.421, 0.906, 22.364], [3.426, 10.153, 23.952], [1.671, 6.198, 24.318], [8.665, 1.96, 20.69], [1.67, 0.949, 24.322], [10.361, 0.693, 20.255], [10.466, 5.865, 20.207], [10.262, 9.881, 18.529], [6.924, 10.154, 23.951], [3.426, 3.434, 22.56], [8.672, 2.318, 22.849], [1.812, 10.044, 20.108], [6.92, 3.435, 22.562], [3.425, 0.907, 22.369], [5.174, 9.005, 24.378], [1.71, 3.253, 19.056], [6.918, 6.157, 22.369], [1.669, 7.34, 20.58], [6.921, 8.685, 22.559], [1.74, 4.774, 20.55], [10.423, 6.156, 22.365], [8.672, 7.569, 22.849], [6.922, 4.903, 23.953], [1.503, 8.513, 18.781], [3.356, 4.676, 18.554], [8.666, 8.584, 19.126], [6.693, 4.646, 18.609], [5.318, 8.555, 18.85], [1.676, 3.756, 24.375], [3.425, 6.157, 22.368], [5.177, 0.948, 24.327], [2.164, 10.137, 17.392], [8.675, 6.195, 24.319], [5.143, 3.384, 19.019], [6.929, 5.891, 20.199], [10.425, 3.432, 22.56], [5.174, 7.567, 22.85], [1.675, 2.318, 22.848], [10.425, 4.904, 23.948], [6.98, 7.391, 18.72], [7.003, 0.75, 20.287], [0.316, 4.739, 18.469], [5.173, 2.317, 22.852], [6.922, 0.909, 22.367], [4.886, 9.824, 17.108], [1.531, 7.09, 13.662], [8.661, 9.963, 20.564], [9.42, 3.893, 15.912], [1.173, 4.185, 14.564], [8.513, 1.409, 16.774], [1.162, 7.953, 15.256], [10.088, 4.804, 14.693], [0.273, 1.038, 16.707], [6.768, 2.007, 18.769], [1.904, 5.111, 16.628], [5.587, 2.808, 16.849], [3.28, 1.076, 15.394], [5.216, 2.071, 20.747], [5.577, 4.215, 15.664], [3.319, 3.086, 14.04], [1.628, 7.478, 16.853], [7.11, 9.948, 18.46], [3.88, 4.788, 15.61], [8.672, 3.549, 18.197], [6.258, 0.548, 14.985], [6.755, 5.298, 15.82], [3.385, 10.119, 16.175], [5.614, 3.457, 14.178]]}, "notes_on_the_results": {"known_limit": "Where our DFT code holds a lanthanide's 4f shell in the core, it uses pslibrary's PAW files with an added f projector. That projector was set by agreement with VASP, so a repeat in VASP isn't wholly independent. "}, "run_times": ["melt and quench of 2 cells with the learned potential PET-MAD, 64 runs (168 atoms): 2,203 to 5,305 s each on 4 vCPUs (AMD EPYC, Intel Xeon).", "r²SCAN relaxation in our DFT code, 128 runs (168 atoms): 153 to 782 s each on 16 vCPUs (AMD EPYC, Intel Xeon).", "HSE06 single point in our DFT code, 4 runs (168 atoms): 536 to 917 s each on 16 vCPUs (AMD EPYC)."]}